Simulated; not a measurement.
{"formula": "Ba2Mn(BO3)2", "space_group": "R-3m", "property": "dielectric response", "method": {"name": "r²SCAN+U (U = 1.7 eV on Mn) finite displacements for the vibrations and the Born charges, by forces and Berry phases, and HSE06 perturbation theory for the electronic permittivity, at 0 K, in its magnetic order and averaged over that order's domains", "program": "dft", "known_error": "In our tests of this method on magnetic insulators in which HSE06 gave a value, most of them with a U, the electronic permittivity was typically 5% from the measured one (12 crystals, whose mean errors reached 10%), and the static one typically 7% (15, many measured at room temperature, whose mean errors reached 21%)."}, "notes": ["Perturbation theory here doesn't take r²SCAN with spin, so the electronic permittivity is HSE06's, on the same structure.", "The indices and the reflectance, at normal incidence, hold well below the gap and above the vibrations, and the polarisability is by Clausius and Mossotti's relation. A single permittivity is a mean over directions, and the single index and the reflectance follow from the mean electronic permittivity. The principal indices are listed lowest first, and the birefringence is their spread.", "Tensors have x along a and y in the plane of a and b, and a Born tensor is that of the atom at its site's listed position, with a row for each direction of the field.", "The listed frequencies are harmonic, at Γ and transverse, with each degenerate set given once. Stability away from Γ wasn't calculated.", "The remaining notes are on the crystal's structure and ground state.", "In our tests on oxides of divalent Mn or Ni, the gap in r²SCAN with a U was mostly too narrow, by up to 1.8 eV.", "r²SCAN+U can choose the wrong magnetic order, or give one to a crystal that really has none."], "values": {"static_permittivity": 12.9, "electronic_permittivity": 3.33, "ionic_permittivity": 9.59, "refractive_index": 1.82, "principal_refractive_indices": [1.745, 1.863, 1.863], "birefringence": 0.118, "reflectance_below_the_gap": 0.085, "electronic_polarisability_Å3_per_formula_unit": 14.9, "static_permittivity_tensor": [[12.0, 0, 0], [0, 12.0, 0], [0, 0, 14.7]], "electronic_permittivity_tensor": [[3.47, 0, 0], [0, 3.47, 0], [0, 0, 3.04]], "born_charges_e": [{"site": "Ba", "mean": 2.78, "tensor": [[2.98, 0, 0], [0, 2.98, 0], [0, 0, 2.37]]}, {"site": "Mn", "mean": 2.5, "tensor": [[2.52, 0, 0], [0, 2.52, 0], [0, 0, 2.45]]}, {"site": "B", "mean": 2.04, "tensor": [[2.81, 0, 0], [0, 2.81, 0], [0, 0, 0.5]]}, {"site": "O", "mean": -2.02, "tensor": [[-2.56, 0.36, -0.09], [0.36, -2.14, 0.05], [-0.09, 0.05, -1.37]]}], "infrared_active_frequencies_cm-1": [111, 155, 202, 235, 266, 577, 733, 918, 1216], "permittivity_that_each_adds": [3.2, 1.06, 2.75, 0.62, 1.43, 0.03, 0.06, 0.0, 0.43], "other_optical_frequencies_cm-1": [46, 88, 154, 200, 233, 235, 295, 572, 774, 930, 1190], "highest_polar_longitudinal_frequency_cm-1": 1331}, "structure": {"cell": {"a": 5.419, "c": 16.797}, "sites": [["Ba", "6c", 0, 0, 0.2235], ["Mn", "3a", 0, 0, 0], ["B", "6c", 0, 0, 0.4133], ["O", "18h", 0.1476, 0.8524, 0.5871]], "relaxed_in": "r²SCAN+U (U = 1.7 eV on Mn)", "starting_structure": "a calculated one from the Open Quantum Materials Database"}, "ground_state": {"method": "r²SCAN+U", "program": "dft", "energy_above_hull_meV_per_atom": 0, "magnetic_order": "antiferromagnetic"}, "notes_on_the_results": {"notes": ["Of the 9.59 that the ions add to the mean permittivity, 3.20 comes from the vibration at 111 cm⁻¹ (kinetic energy 46% O and 37% Ba), 2.75 from that at 202 cm⁻¹ (63% O and 32% Mn) and 1.43 from that at 266 cm⁻¹ (83% O and 12% Mn). The polar vibrations' mean frequency, weighted by what each adds and taken over inverse squares, is 154 cm⁻¹.", "The lowest optical vibration's kinetic energy is 56% O and 39% Ba, and the highest one's 76% B and 24% O.", "The structure's symmetry forbids piezoelectricity.", "For comparison, the crystal was relaxed again and calculated wholly in PBEsol, with a U of 3.9 eV on Mn. Its volume there is 1.8% smaller. Its gap on the k-mesh is then 3.81 eV. That gives a mean electronic permittivity of 3.74 and a static one of 14.0, with the lowest vibration at 47 cm⁻¹. That relaxation, and any run in PBEsol with phonons or Berry phases, count in this record's times, but not in its values."]}, "run_times": {"this_property": ["r²SCAN+U finite-difference Γ-point phonons with their ground state (22 atoms, 36 k-points, spin-polarised): 3.9 min on 16 vCPUs (Intel Xeon).", "r²SCAN+U single point with Berry-phase polarisation, 21 runs (22 atoms, 60 k-points, spin-polarised): 10 to 34 s each on 16 vCPUs (Intel Xeon), summing to 8.4 min.", "HSE06 single point (22 atoms, 12 k-points, spin-polarised): 27 s on 16 vCPUs (Intel Xeon).", "HSE06 DFPT permittivity and Born charges with their ground state (22 atoms, 12 k-points, further k-points of its own for the field's response, spin-polarised): 3.9 min on 16 vCPUs (Intel Xeon).", "PBEsol+U single point (22 atoms, 36 k-points, spin-polarised): 8 s on 4 vCPUs (AMD EPYC).", "PBEsol+U single point (22 atoms, 150 k-points, spin-polarised): 17 s on 16 vCPUs (Intel Xeon).", "PBEsol+U relaxation (22 atoms, 36 k-points, spin-polarised, 6 steps): 21 s on 16 vCPUs (AMD EPYC).", "PBEsol+U single point with band energies, 2 runs (22 atoms, 150 k-points, spin-polarised): 20 s (bands at 10 k-points) and 38 s (bands at 96 k-points) on 16 vCPUs.", "PBEsol+U DFPT Γ-point phonons, permittivity and Born charges with their ground state (22 atoms, 36 k-points, further k-points of its own for the field's response, spin-polarised): 2.6 min on 16 vCPUs (Intel Xeon).", "Together these used 5.5 vCPU-hours."]}}